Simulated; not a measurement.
{"formula": "Sn2P2Se6", "space_group": "Pc", "property": "dielectric response", "method": {"name": "r²SCAN perturbation theory for the field, and r²SCAN+rVV10 finite displacements for the vibrations, at 0 K", "program": "dft", "known_error": "In our tests against measurements, in r²SCAN, electronic permittivities of main-group and closed-shell compounds were typically 4% too high (65 crystals), and static ones from 20 to 40 were 16% off (20, mostly measured at room temperature)."}, "notes": ["The indices and the reflectance, at normal incidence, hold well below the gap and above the vibrations, and the polarisability is by Clausius and Mossotti's relation. A single permittivity is a mean over directions, and the single index and the reflectance follow from the mean electronic permittivity. The principal indices are listed lowest first, and the birefringence is their spread.", "Tensors have x along a and y in the plane of a and b, and a Born tensor is that of the atom at its site's listed position, with a row for each direction of the field. An element's sites are numbered in the structure's order.", "The listed frequencies are harmonic, at Γ and transverse, with each degenerate set given once. Stability away from Γ wasn't calculated.", "The static permittivity is for a cell that keeps its shape, so it leaves out any part from a piezoelectric strain.", "The values leave out spin–orbit coupling.", "The remaining notes are on the crystal's structure and ground state.", "The gap in r²SCAN+rVV10 is typically 20 to 30% too narrow, by our tests."], "structure": {"cell": {"a": 6.867, "b": 7.735, "c": 11.946, "beta": 124.34}, "sites": [["Sn", "2a", 0, 0.119, 0], ["Sn", "2a", 0.4584, 0.3644, 0.5079], ["P", "2a", 0.0752, 0.3597, 0.6459], ["P", "2a", 0.3231, 0.1463, 0.7748], ["Se", "2a", 0.094, 0.0602, 0.2617], ["Se", "2a", 0.3137, 0.4429, 0.1558], ["Se", "2a", 0.481, 0.0552, 0.6674], ["Se", "2a", 0.5696, 0.2519, 0.9772], ["Se", "2a", 0.8276, 0.2421, 0.4472], ["Se", "2a", 0.9042, 0.4529, 0.7437]], "relaxed_in": "r²SCAN+rVV10", "starting_structure": "a calculated one from the Materials Project"}, "values": {"static_permittivity": 28.6, "electronic_permittivity": 9.35, "ionic_permittivity": 19.2, "refractive_index": 3.06, "principal_refractive_indices": [2.989, 3.063, 3.119], "birefringence": 0.13, "reflectance_below_the_gap": 0.257, "electronic_polarisability_Å3_per_formula_unit": 46.0, "static_permittivity_tensor": [[36.4, 0, 0.4], [0, 29.7, 0], [0.4, 0, 19.5]], "electronic_permittivity_tensor": [[9.49, 0, 0.36], [0, 9.38, 0], [0.36, 0, 9.17]], "born_charges_e": [{"site": "Sn1", "mean": 3.95, "tensor": [[3.71, -0.14, 0.59], [-0.27, 4.42, -0.34], [0.51, -0.74, 3.72]]}, {"site": "Sn2", "mean": 3.99, "tensor": [[4.61, 0.39, -0.65], [-0.14, 3.85, -0.05], [-0.2, -0.53, 3.52]]}, {"site": "P1", "mean": 1.79, "tensor": [[2.76, 0.83, 0.02], [1.03, 1.73, 1.14], [0.03, 0.01, 0.89]]}, {"site": "P2", "mean": 1.79, "tensor": [[1.26, 0.44, 0.25], [1.07, 1.27, 0.42], [-0.22, 0.92, 2.83]]}, {"site": "Se1", "mean": -1.84, "tensor": [[-1.27, 0.17, 0.45], [0.78, -1.9, 0.16], [0.65, 0.19, -2.35]]}, {"site": "Se2", "mean": -2.0, "tensor": [[-2.41, -0.18, 0.62], [0.16, -2.74, -0.03], [0.42, -0.16, -0.84]]}, {"site": "Se3", "mean": -2.0, "tensor": [[-2.04, -1.09, -0.25], [-0.83, -1.7, 0.45], [0.07, 0.14, -2.26]]}, {"site": "Se4", "mean": -1.99, "tensor": [[-2.06, 0.75, -0.3], [0.87, -1.68, -0.24], [-0.56, -0.55, -2.22]]}, {"site": "Se5", "mean": -1.87, "tensor": [[-2.11, 0.54, -0.1], [0.71, -2.24, -0.53], [0, -0.17, -1.26]]}, {"site": "Se6", "mean": -1.83, "tensor": [[-2.45, -0.12, -0.64], [-0.07, -1.02, -0.1], [-0.7, 0.08, -2.03]]}], "infrared_active_frequencies_cm-1": [37, 37, 42, 47, 49, 52, 57, 60, 61, 61, 65, 70, 71, 72, 79, 79, 82, 86, 88, 91, 91, 96, 105, 108, 108, 112, 115, 115, 118, 121, 128, 130, 131, 133, 142, 150, 152, 153, 159, 163, 172, 176, 176, 218, 219, 292, 293, 428, 434, 439, 440, 445, 445, 457, 462, 466, 470], "permittivity_that_each_adds": [0.69, 0.34, 3.63, 1.8, 0.0, 0.32, 0.08, 1.04, 0.8, 0.23, 0.0, 3.32, 2.02, 0.22, 0.18, 0.64, 0.1, 0.24, 0.25, 0.03, 1.18, 0.48, 0.0, 0.07, 0.0, 0.06, 0.0, 0.08, 0.0, 0.15, 0.23, 0.0, 0.18, 0.04, 0.0, 0.04, 0.01, 0.1, 0.03, 0.01, 0.0, 0.11, 0.07, 0.0, 0.0, 0.05, 0.02, 0.1, 0.02, 0.07, 0.05, 0.03, 0.01, 0.06, 0.01, 0.01, 0.0], "other_optical_frequencies_cm-1": [], "highest_polar_longitudinal_frequency_cm-1": 470}, "ground_state": {"method": "r²SCAN+rVV10", "program": "dft", "energy_above_hull_meV_per_atom": 10, "magnetic_order": "none"}, "notes_on_the_results": {"notes": ["Of the 19.2 that the ions add to the mean permittivity, 3.63 comes from the vibration at 42 cm⁻¹ (kinetic energy 81% Sn and 18% Se), 3.32 from that at 70 cm⁻¹ (59% Sn and 38% Se) and 2.02 from that at 71 cm⁻¹ (50% Se and 47% Sn). The lowest vibration that adds 0.1 or more is at 37 cm⁻¹ (79% Sn and 19% Se), and adds 0.69. The polar vibrations' mean frequency, weighted by what each adds and taken over inverse squares, is 57 cm⁻¹.", "The lowest optical vibration's kinetic energy is 79% Sn and 19% Se, and the highest one's 93% P."]}, "run_times": {"this_property": ["r²SCAN+rVV10 finite-difference Γ-point phonons with their ground state (20 atoms, 36 k-points): 9.1 min on 16 vCPUs (AMD EPYC).", "r²SCAN DFPT permittivity and Born charges with their ground state (20 atoms, 36 k-points, further k-points of its own for the field's response): 2.3 min on 16 vCPUs (Intel Xeon).", "Together these used 3.1 vCPU-hours."]}}